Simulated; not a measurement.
{"formula": "Rb4Ce3CrS8", "space_group": "R-3m", "property": "magnetic ground state among collinear orders", "method": {"name": "r²SCAN+rVV10", "program": "dft", "known_error": "On compounds of Ce, Yb and the actinides in our tests, it told rightly whether a magnet has a net moment or is an antiferromagnet in 29 of 41, and gave moments to 30 of 43 that have no magnetic order. Its competing phases and elements may have used any of our builds. Put on one zero, their energies agreed within 0.13 meV per atom in nine of ten, but about one magnetic run in fifty ended in another state."}, "notes": ["The moments are spins alone, and a site's is that within a sphere whose radius is about 0.4 of its atom's shortest bond.", "A label such as S2 counts that element's sites, in the structure's order.", "The polarisation is averaged over about 0.1 eV.", "r²SCAN leaves the 4f electron of trivalent Ce at the Fermi level, which can make an insulator a metal. A partly filled 4f shell has several states in r²SCAN, and a calculation can end in one that is up to 0.1 eV per atom above the lowest.", "Without a U, r²SCAN+rVV10 can turn an insulating sulfide or selenide with moments into a metal, as r²SCAN did GaV₄S₈ in our tests, though most such metals had no gap in HSE06 either.", "r²SCAN+rVV10 can give a metal moments that are too large, or that the real one lacks, and can choose the wrong order.", "The moment on Ce is the spin alone, without the orbital moment, which opposes the spin and is usually larger."], "caution": "Some of these results are doubtful; see the notes after them.", "structure": {"cell": {"a": 8.193, "c": 22.782}, "sites": [["Rb", "3a", 0, 0, 0], ["Rb", "9e", 0.5, 0, 0], ["Ce", "9d", 0.5, 0, 0.5], ["Cr", "3b", 0, 0, 0.5], ["S", "6c", 0, 0, 0.2344], ["S", "18h", 0.1536, 0.8464, 0.5628]], "relaxed_in": "r²SCAN+rVV10", "starting_structure": "a calculated one from the Alexandria database"}, "values": {"magnetic_order": "ferromagnetic", "kind_of_order_is_decided_in_this_method": false, "net_moment_μB_per_formula_unit": 6.0, "magnetisation_T": 0.16, "site_moments_μB": {"Ce": 0.92, "Cr": 3.16, "S2": -0.05}, "spin_polarisation_at_fermi_level_percent": 100, "whole_band_gap_of_the_insulating_spin_eV": 2.7, "list_of_orders": [{"order": "parallel spins", "energy_meV_per_magnetic_atom": 0}, {"order": "spins opposed in none of the Ce–Ce pairs at 4.10 Å, all at 7.95 Å and none of the Ce–Cr pairs at 4.10 Å", "energy_meV_per_magnetic_atom": 0.7}, {"order": "spins opposed in 2/3 of the Ce–Ce pairs at 4.10 Å, 2/3 at 7.95 Å and 1/3 of the Ce–Cr pairs at 4.10 Å", "energy_meV_per_magnetic_atom": 3.5}, {"order": "Ce opposed to Cr (spins opposed in none of the Ce–Ce pairs at 4.10 Å, none at 7.95 Å and all of the Ce–Cr pairs at 4.10 Å)", "energy_meV_per_magnetic_atom": 9.7}]}, "ground_state": {"method": "r²SCAN+rVV10", "program": "dft", "energy_above_hull_meV_per_atom": 74}, "notes_on_the_results": {"notes": ["By their coarse meshes of k-points, the list's energies can be several meV off.", "The crystal's relaxation began in space group C2/m with 16 atoms in the primitive cell, and ended within 0.03 Å of the higher symmetry of space group R-3m.", "The magnetic order is undecided, since the lowest states are too close to rank with confidence. One of them has opposed spins and no net moment, and the values are for another.", "This is the lowest state found from six collinear starts. The list's distances and energies, per Ce or Cr atom, are from rougher runs with fewer k-points, on the structure relaxed from parallel spins. With the two compared states relaxed and with the full k-points, the best other state lies 0.7 meV per Ce or Cr atom higher. The list leaves out further states, from +6.3 up.", "The ground state's Fermi level lies about 0.4 eV below a gap of about 0.4 eV, with 2 holes between them for every 16 atoms. It is a half-metal, with its gap in the minority spin."]}}